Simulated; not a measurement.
{"material": "amorphous Be₀.₅Hf₀.₅O₀.₉₁N₀.₃₉ on monolayer MoS₂", "family": "amorphous insulators on monolayer channels", "design": {"channel": "MoS2", "host": "Hf", "guest": "Be", "share": 0.5, "nitrogen": 0.3}, "what": "one cell of amorphous Be₀.₅Hf₀.₅O₀.₉₁N₀.₃₉", "formula": "Be26Hf26N20O48", "method": "Quenched from the melt with the learned potential PET-MAD, which also gave the vibrations, and relaxed with its cell in r²SCAN (our DFT code). The gap with vibrations is from one snapshot, so its difference from the gap at rest is noisy. A gap is at Γ. It passes over one filled level for every 20 anions, and up to as many empty ones that are spread over fewer than ten atoms. The optical permittivity is from r²SCAN in VASP.", "check_against_measurements": {"summary": "This method failed its check, against 20 barriers for holes by photoemission on MoS₂ and WS₂ of one or more layers. A change of insulator was 1.31 eV off (root mean square), where 0.5 was allowed and predicting no change gives 1.28. The values were 1.0 eV off, and the worst, one each of TiO₂ and ZnO, 2.5 eV. Three changes of channel on silica were 0.95 eV off, against 0.57. Six conduction edges by internal photoemission were from 0.4 eV too low to 1.4 eV too high. These figures are from before hydrogen was tethered to the anions in the melt. The channel's gap, which the barrier for electrons subtracts, is unchecked, as are the density, the permittivity and the bonds.", "properties": {}}, "caveats": ["By our own rule, a cell is partly crystallised if its cations' strongest Bragg peak is over half a perfect crystal's. Glassy ones have 0.15 to 0.4 of it, and some lie between.", "The hybrid's gaps of these glasses can miss those of real films by about 2 eV either way. Silica's is 9.9 eV against a measured 8.9 (Afanas'ev and Stesmans, 2000)."], "quench_ps": 14.4, "partly_crystallised": false, "density_g_cm3": 7.544, "optical_permittivity_zz": 4.556, "gap_ev": {"r2scan": 3.568, "hse06": 4.431, "dielectric_dependent_pbe0": 4.933, "dielectric_dependent_pbe0_with_vibrations": 4.831}, "cations": {"Be": {"anions_around": 3.423, "median_bond_angstrom": 1.61}, "Hf": {"anions_around": 6.154, "median_bond_angstrom": 2.132}}, "largest_force_left_ev_angstrom": 0.026, "structure_from_learned_potential": {"lattice_angstrom": [[10.922, 0.0, 0.0], [0.0, 10.922, 0.0], [0.0, 0.0, 10.922]], "sites_fractional": [["O", 0.0335, 0.1443, 0.5765], ["N", 0.2379, 0.9541, 0.1008], ["Hf", 0.6455, 0.4743, 0.6455], ["N", 0.3997, 0.2579, 0.3541], ["O", 0.3982, 0.7585, 0.1936], ["Be", 0.1231, 0.2554, 0.5952], ["Be", 0.3007, 0.8595, 0.2038], ["O", 0.8642, 0.3269, 0.1279], ["O", 0.845, 0.6868, 0.2733], ["Hf", 0.7193, 0.18, 0.5791], ["O", 0.1694, 0.1803, 0.9947], ["O", 0.8434, 0.4456, 0.3398], ["Be", 0.8885, 0.6863, 0.0302], ["O", 0.1369, 0.5155, 0.3405], ["Be", 0.7392, 0.5638, 0.866], ["O", 0.0717, 0.7763, 0.3422], ["Be", 0.8534, 0.6114, 0.6246], ["O", 0.2697, 0.9066, 0.3322], ["O", 0.0541, 0.0154, 0.3782], ["Be", 0.1842, 0.3499, 0.756], ["Be", 0.6525, 0.5664, 0.0749], ["Hf", 0.9827, 0.2143, 0.9946], ["Be", 0.2644, 0.2697, 0.057], ["Be", 0.7168, 0.8002, 0.9122], ["Be", 0.9452, 0.7123, 0.816], ["N", 0.528, 0.1483, 0.6072], ["N", 0.7434, 0.9225, 0.2297], ["N", 0.0982, 0.9204, 0.6041], ["Be", 0.8933, 0.3355, 0.2678], ["O", 0.7899, 0.0215, 0.6672], ["Hf", 0.8626, 0.9647, 0.0959], ["O", 0.6002, 0.5617, 0.8013], ["O", 0.2984, 0.837, 0.8917], ["Hf", 0.5733, 0.825, 0.1637], ["O", 0.5803, 0.4572, 0.4533], ["Be", 0.1331, 0.9005, 0.3458], ["Hf", 0.1957, 0.81, 0.7268], ["N", 0.1655, 0.6653, 0.1112], ["N", 0.1844, 0.6734, 0.5981], ["O", 0.9751, 0.2448, 0.3324], ["Be", 0.8682, 0.4463, 0.0325], ["Be", 0.3545, 0.6966, 0.6038], ["Hf", 0.3714, 0.0275, 0.9737], ["Hf", 0.1146, 0.511, 0.9779], ["O", 0.1678, 0.3116, 0.4702], ["Hf", 0.3365, 0.5879, 0.1468], ["O", 0.8289, 0.695, 0.9009], ["O", 0.6465, 0.208, 0.3888], ["O", 0.4756, 0.3796, 0.6836], ["O", 0.5716, 0.1243, 0.9452], ["Hf", 0.4123, 0.4886, 0.8379], ["O", 0.9547, 0.1681, 0.8172], ["Hf", 0.5322, 0.2225, 0.7861], ["Be", 0.697, 0.0636, 0.9479], ["Hf", 0.028, 0.6307, 0.2457], ["O", 0.3312, 0.4544, 0.5146], ["N", 0.9594, 0.5682, 0.5176], ["O", 0.6291, 0.5116, 0.2103], ["O", 0.23, 0.4439, 0.845], ["N", 0.975, 0.3923, 0.9254], ["Hf", 0.7141, 0.5856, 0.3621], ["Be", 0.9309, 0.2103, 0.4672], ["O", 0.277, 0.0928, 0.4904], ["Hf", 0.011, 0.7588, 0.5273], ["O", 0.0639, 0.9207, 0.8536], ["O", 0.832, 0.0943, 0.4423], ["O", 0.9568, 0.8057, 0.0756], ["N", 0.9049, 0.7615, 0.6854], ["O", 0.6117, 0.2717, 0.1346], ["O", 0.382, 0.6514, 0.7459], ["Hf", 0.2413, 0.3583, 0.3012], ["O", 0.4385, 0.6692, 0.4903], ["N", 0.5863, 0.902, 0.5037], ["N", 0.635, 0.7176, 0.0267], ["Be", 0.9179, 0.985, 0.4276], ["Be", 0.4286, 0.5327, 0.4428], ["O", 0.5031, 0.0018, 0.2646], ["O", 0.7599, 0.936, 0.942], ["Be", 0.1348, 0.0442, 0.5177], ["O", 0.3489, 0.8509, 0.6341], ["O", 0.0715, 0.3825, 0.6733], ["N", 0.4211, 0.5885, 0.9893], ["O", 0.4685, 0.3311, 0.9244], ["Hf", 0.3677, 0.264, 0.5476], ["Be", 0.5123, 0.2381, 0.0335], ["Be", 0.531, 0.7669, 0.4467], ["O", 0.1914, 0.1714, 0.2417], ["Hf", 0.5562, 0.3463, 0.2973], ["Be", 0.8128, 0.8174, 0.3198], ["Be", 0.0445, 0.1317, 0.2768], ["Be", 0.1525, 0.0824, 0.1124], ["N", 0.7127, 0.635, 0.5567], ["O", 0.0797, 0.6798, 0.8685], ["N", 0.6026, 0.8388, 0.7671], ["Hf", 0.9697, 0.0061, 0.7152], ["Be", 0.7438, 0.2546, 0.0939], ["O", 0.9461, 0.5648, 0.0838], ["N", 0.0026, 0.0778, 0.1356], ["Hf", 0.4817, 0.7476, 0.8897], ["N", 0.8537, 0.3191, 0.5535], ["N", 0.8537, 0.8568, 0.4551], ["O", 0.6054, 0.7336, 0.3274], ["Hf", 0.1411, 0.5048, 0.5343], ["O", 0.4917, 0.9037, 0.0128], ["Be", 0.8927, 0.4391, 0.4744], ["Hf", 0.8935, 0.342, 0.7465], ["O", 0.4002, 0.0643, 0.7975], ["O", 0.2449, 0.2467, 0.6865], ["Hf", 0.4895, 0.9579, 0.6619], ["Hf", 0.6551, 0.0179, 0.3682], ["O", 0.3967, 0.4868, 0.2937], ["O", 0.7386, 0.4895, 0.9889], ["Hf", 0.3388, 0.0806, 0.3155], ["Hf", 0.7347, 0.8216, 0.6119], ["Hf", 0.138, 0.8238, 0.0037], ["O", 0.3831, 0.183, 0.0822], ["O", 0.7936, 0.1421, 0.0192], ["O", 0.8191, 0.5154, 0.7388], ["N", 0.222, 0.4079, 0.1109], ["N", 0.7053, 0.2869, 0.742]]}, "structure_after_r2scan": {"lattice_angstrom": [[10.857, 0.079, -0.06], [0.079, 10.867, 0.211], [-0.06, 0.211, 11.056]], "sites_fractional": [["O", 0.0426, 0.1422, 0.5809], ["N", 0.2356, 0.9497, 0.0945], ["Hf", 0.6388, 0.4808, 0.6492], ["N", 0.3984, 0.2583, 0.3576], ["O", 0.3988, 0.7573, 0.1918], ["Be", 0.1284, 0.2539, 0.6019], ["Be", 0.3007, 0.8602, 0.2015], ["O", 0.8646, 0.3249, 0.1307], ["O", 0.844, 0.6859, 0.2751], ["Hf", 0.7193, 0.1835, 0.5735], ["O", 0.1706, 0.1793, 0.998], ["O", 0.841, 0.442, 0.3401], ["Be", 0.888, 0.6848, 0.0272], ["O", 0.132, 0.5127, 0.3378], ["Be", 0.7367, 0.5656, 0.8656], ["O", 0.0679, 0.7793, 0.3383], ["Be", 0.8502, 0.6119, 0.6237], ["O", 0.2704, 0.9063, 0.327], ["O", 0.0591, 0.0155, 0.3849], ["Be", 0.1862, 0.3485, 0.7596], ["Be", 0.6522, 0.5686, 0.0754], ["Hf", 0.9828, 0.2149, 0.9948], ["Be", 0.2658, 0.2667, 0.0614], ["Be", 0.7165, 0.8032, 0.9155], ["Be", 0.9428, 0.7116, 0.8131], ["N", 0.527, 0.1549, 0.6094], ["N", 0.7461, 0.9226, 0.2211], ["N", 0.0932, 0.9142, 0.6072], ["Be", 0.8965, 0.3367, 0.2679], ["O", 0.7913, 0.0224, 0.6627], ["Hf", 0.8666, 0.9636, 0.093], ["O", 0.5967, 0.5668, 0.8024], ["O", 0.2942, 0.8359, 0.887], ["Hf", 0.5743, 0.8288, 0.1616], ["O", 0.5835, 0.4516, 0.4545], ["Be", 0.1336, 0.9012, 0.343], ["Hf", 0.1953, 0.7962, 0.7249], ["N", 0.1659, 0.6612, 0.1079], ["N", 0.1809, 0.6702, 0.5905], ["O", 0.9891, 0.2495, 0.3329], ["Be", 0.8673, 0.446, 0.0338], ["Be", 0.3524, 0.6977, 0.5987], ["Hf", 0.3657, 0.0338, 0.9721], ["Hf", 0.1143, 0.5089, 0.9782], ["O", 0.1745, 0.3082, 0.4764], ["Hf", 0.3396, 0.588, 0.1468], ["O", 0.8278, 0.6968, 0.8985], ["O", 0.6454, 0.201, 0.3883], ["O", 0.4725, 0.386, 0.6871], ["O", 0.5726, 0.1256, 0.9463], ["Hf", 0.4105, 0.4906, 0.8412], ["O", 0.9553, 0.169, 0.8194], ["Hf", 0.5333, 0.2249, 0.7855], ["Be", 0.6991, 0.0665, 0.9488], ["Hf", 0.0276, 0.6355, 0.2408], ["O", 0.3303, 0.459, 0.5156], ["N", 0.9549, 0.5679, 0.5148], ["O", 0.6256, 0.5179, 0.2117], ["O", 0.2289, 0.441, 0.8481], ["N", 0.9728, 0.3936, 0.926], ["Hf", 0.7124, 0.5855, 0.3642], ["Be", 0.9406, 0.2118, 0.4685], ["O", 0.2864, 0.0834, 0.5012], ["Hf", 0.0063, 0.7582, 0.524], ["O", 0.0519, 0.9175, 0.856], ["O", 0.8405, 0.1017, 0.4422], ["O", 0.9571, 0.8, 0.0766], ["N", 0.9005, 0.7542, 0.6799], ["O", 0.6114, 0.2725, 0.1371], ["O", 0.372, 0.6548, 0.7457], ["Hf", 0.2343, 0.3521, 0.3001], ["O", 0.4389, 0.6693, 0.4894], ["N", 0.5804, 0.906, 0.5036], ["N", 0.6352, 0.7207, 0.0267], ["Be", 0.9216, 0.9892, 0.4281], ["Be", 0.4247, 0.5346, 0.4397], ["O", 0.5109, 0.9993, 0.2663], ["O", 0.7611, 0.9387, 0.9401], ["Be", 0.14, 0.0388, 0.5229], ["O", 0.3438, 0.8493, 0.6291], ["O", 0.0736, 0.38, 0.6738], ["N", 0.4183, 0.5902, 0.9884], ["O", 0.4727, 0.3321, 0.9237], ["Hf", 0.3685, 0.2698, 0.5498], ["Be", 0.515, 0.2368, 0.0334], ["Be", 0.5326, 0.7681, 0.448], ["O", 0.1994, 0.1616, 0.2445], ["Hf", 0.5559, 0.346, 0.2984], ["Be", 0.8133, 0.8166, 0.3156], ["Be", 0.0506, 0.1302, 0.2789], ["Be", 0.1541, 0.0781, 0.1161], ["N", 0.7074, 0.6385, 0.5548], ["O", 0.079, 0.6762, 0.8643], ["N", 0.5972, 0.8429, 0.764], ["Hf", 0.9704, 0.0095, 0.7156], ["Be", 0.7442, 0.2543, 0.0969], ["O", 0.9449, 0.562, 0.0844], ["N", 0.0039, 0.077, 0.1417], ["Hf", 0.4794, 0.7523, 0.8902], ["N", 0.8617, 0.316, 0.5536], ["N", 0.8425, 0.8661, 0.4481], ["O", 0.6075, 0.7409, 0.3299], ["Hf", 0.1389, 0.5024, 0.5311], ["O", 0.486, 0.9052, 0.0113], ["Be", 0.8931, 0.4376, 0.473], ["Hf", 0.8933, 0.3433, 0.7436], ["O", 0.4011, 0.0632, 0.7973], ["O", 0.2507, 0.2473, 0.6924], ["Hf", 0.4781, 0.9636, 0.6557], ["Hf", 0.6704, 0.0094, 0.3697], ["O", 0.3945, 0.4858, 0.2969], ["O", 0.7359, 0.491, 0.9901], ["Hf", 0.3509, 0.0759, 0.3299], ["Hf", 0.7275, 0.8218, 0.6153], ["Hf", 0.1401, 0.8226, 0.9993], ["O", 0.3864, 0.1821, 0.0805], ["O", 0.7941, 0.145, 0.0189], ["O", 0.815, 0.5163, 0.7392], ["N", 0.2235, 0.4036, 0.1125], ["N", 0.7044, 0.2904, 0.7343]]}, "run_times": ["r²SCAN and HSE06 on the channel in our DFT code, 2 runs (3 to 12 atoms): 8 to 30 s each on 16 vCPUs (AMD EPYC, Intel Xeon).", "melt, quench and vibrations of the glass with PET-MAD, 6 runs (120 atoms): 2,384 to 2,789 s each on 4 vCPUs (AMD EPYC).", "r²SCAN relaxation of the glass in our DFT code, 6 runs (120 atoms): 161 to 2,088 s each on 16 vCPUs (AMD EPYC, Intel Xeon).", "levels of the glass in our DFT code, once with HSE06 and twice with dielectric-dependent PBE0, 6 runs (120 atoms): 482 to 999 s each on 16 vCPUs (AMD EPYC, Intel Xeon).", "melt and quench of the film with PET-MAD, 16 runs (145 atoms): 2,393 to 2,933 s each on 4 vCPUs (AMD EPYC).", "relaxation of the sheet on the film with PET-MAD and D3, 16 runs (181 atoms): 491 to 1,113 s each on 4 vCPUs (AMD EPYC).", "r²SCAN+rVV10 relaxation of the stack in our DFT code, 16 runs (181 atoms): 78 to 226 s each on 16 vCPUs (AMD EPYC, Intel Xeon)."]}